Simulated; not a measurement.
{"material": "amorphous SiO₂/largely crystalline HfO₂ with an oxide layer of 50% Ge and 50% Y", "family": "dipole layers between amorphous silica and largely crystalline hafnia", "design": {"dopant": "Y", "codopant": "Ge", "share": 50}, "added_cations_1e14_per_cm2": {"Ge": 3.63, "Y": 3.63}, "method": "Learned potentials made this structure. NEP89 quenched the two films, and PET-MAD relaxed them, and then, with every mass set to 25 u, melted the middle of the stack at 5000 K, held it at 3200 K for 4.5 ps, cooled it to 1400 K in 9 ps and then to 100 K, and relaxed it. r²SCAN at 500 eV (PAW, Γ point, dipole correction) then relaxed it for up to 12 steps, towards 0.12 eV/Å. Atoms tagged 0 stayed where the potentials put them, and those tagged 2 moved as one body. The undoped stacks' and crystalline oxides' values were calculated beforehand in the DFT code, with the same PAW files. A threshold shift is the vacuum step of a blank, which is the same stack with a layer of HfO₂, less this stack's.", "check_against_measurements": "This method missed its check: for six elements, differences between mean shifts were 0.32 V off, where 0.25 was allowed and predicting no change gives 0.44. That supports a large change's direction, and not its size. The other quantities are unchecked. No measured shift was compared for Ge. Measured with Y alone, in other stacks: −0.14 V for 0.1 nm of its oxide, and −0.22 V for 0.7 nm (Zheng et al., IEEE Transactions on Electron Devices, 2022).", "limits": "There is no silicon channel, gate metal or fixed charge, and the layer was put at the interface by hand. The potentials have no explicit long-range electrostatics. PET-MAD's energies favour large dipoles more than r²SCAN's do, so it probably exaggerates differences between layers. The slab's free faces can set its gap. The melt's height is fixed by an assumed volume for each oxide, which the added thickness mostly repeats.", "note": "This is one small glass. Its step scatters from glass to glass by 0.6 to 1.2 V, depending on the layer, so only the mean of many is a prediction. A state's shares are as the DFT code divides it among the atoms, and another division would give other shares.", "zero_of_the_shifts": "The blank only adds HfO₂ to HfO₂, which should shift nothing, yet its vacuum step lies 0.26 ± 0.05 V from that of the stack with no layer, for an unknown cause. So the zero of these shifts is unsure by about that much, and those from the blank were mostly more negative than the measured ones. This layer's mean shift is negative from the blank and positive from the stack with no layer, so the calculation doesn't show which way it moves a threshold.", "threshold_shift_of_all_cells_V": {"mean": -0.162, "standard_error": 0.073, "cells": 127, "mean_from_the_stack_with_no_layer": 0.098}, "r2SCAN": {"vacuum_step_hafnia_less_silica_eV": -1.589, "slab_gap_eV": 4.189, "highest_filled_state_shares": {"O": 0.96, "Si": 0.01, "Hf": 0.02, "Y": 0.01, "Ge": 0.01}, "lowest_empty_state_shares": {"O": 0.4, "Si": 0.0, "Hf": 0.55, "Y": 0.01, "Ge": 0.04}, "threshold_shift_V": -0.252, "largest_force_left_eV_per_angstrom": 0.079, "dopants": {"Ge": {"effective_coordination_number": 3.82, "oxygen_bond_angstrom": 1.759, "share_of_its_oxygens_on_Si": 0.07, "share_of_its_oxygens_on_Hf": 0.64}, "Y": {"effective_coordination_number": 4.84, "oxygen_bond_angstrom": 2.25, "share_of_its_oxygens_on_Si": 0.56, "share_of_its_oxygens_on_Hf": 0.38}}, "Si_O_Si_bridges": 41, "oxygens_on_one_Si": 14, "O_O_bonds": 0}, "structure_from_the_learned_potentials": {"cell_angstrom": [10.5, 10.5, 29.0], "elements": "O Si O Si O O Si Si O Si O Si O O O O Si O O O O Si Si O O O Si O O O O O Si O O O O Si O O O O Si O O Si Si Si O O O Si O O Si O O O O O O Si Si O O O O O Si Si Si Si O Hf O O Hf O O O Hf Hf O O O Hf O Hf O Hf O O Hf O O O O Hf O O O O O Hf Hf O O Hf Hf O O Hf Hf O Hf O O Hf O O O O O O O O Hf O Hf O Hf O O O O O O Hf O O O Hf Hf Hf Y O Y O Y O O O Ge Ge Y O Ge Ge O O O O O O O O", "tags": "0011100001111100010101111001100101010111011010111111001101100000000000111122222221121211112122221211111121212222222221211112222111221212111121111111111111111111111111", "positions_angstrom": [[10.264, 2.8, 5.431], [2.263, 7.018, 6.975], [3.649, 7.416, 10.932], [6.468, 2.604, 11.176], [3.312, 9.555, 12.706], [3.798, 2.827, 8.22], [10.419, 5.594, 7.47], [8.931, 3.667, 5.939], [3.517, 6.931, 5.972], [4.261, 8.63, 11.79], [4.119, 1.027, 9.975], [3.954, 2.645, 9.811], [0.89, 8.448, 16.337], [5.359, 9.506, 10.916], [2.628, 7.058, 8.555], [5.298, 7.05, 7.796], [6.586, 6.3, 8.388], [10.028, 0.447, 17.664], [7.691, 7.498, 8.453], [8.867, 6.344, 10.532], [1.378, 5.684, 6.792], [7.316, 9.125, 19.104], [4.492, 7.679, 14.416], [9.249, 2.224, 9.842], [0.503, 0.484, 10.747], [4.754, 1.205, 6.278], [3.985, 2.627, 6.616], [6.746, 1.225, 10.253], [2.781, 3.296, 10.698], [5.816, 10.239, 8.249], [1.142, 0.468, 6.061], [2.946, 7.153, 14.581], [9.658, 3.0, 8.501], [4.577, 9.043, 15.259], [2.437, 2.69, 6.067], [9.46, 0.163, 15.032], [10.167, 6.987, 8.247], [7.518, 5.456, 11.092], [5.288, 3.353, 10.338], [5.972, 2.014, 12.578], [7.506, 3.908, 5.153], [1.324, 8.346, 10.525], [5.543, 0.226, 9.808], [3.308, 9.922, 7.371], [8.678, 8.339, 19.39], [5.055, 7.336, 6.208], [0.456, 9.587, 9.923], [9.045, 7.448, 9.328], [6.428, 5.791, 9.912], [7.602, 3.81, 11.202], [9.444, 8.931, 9.858], [1.687, 4.224, 11.441], [1.452, 8.335, 6.467], [1.031, 9.946, 8.467], [2.276, 7.083, 10.137], [10.177, 9.366, 12.982], [5.306, 8.948, 5.985], [1.652, 5.655, 10.628], [7.334, 6.078, 12.534], [5.923, 6.235, 5.343], [10.247, 4.506, 8.653], [1.723, 9.815, 7.046], [6.281, 4.722, 5.914], [6.855, 5.044, 7.404], [4.933, 3.802, 5.986], [8.547, 2.899, 7.322], [9.44, 5.187, 6.249], [0.447, 2.175, 7.916], [0.943, 2.064, 6.346], [4.836, 10.209, 6.943], [10.142, 1.816, 11.146], [9.146, 0.04, 13.424], [6.114, 3.829, 18.942], [9.612, 6.628, 19.635], [0.769, 6.508, 23.784], [0.764, 8.949, 23.845], [9.519, 2.561, 23.422], [2.515, 6.557, 21.825], [4.264, 6.506, 23.782], [2.516, 1.309, 21.841], [2.515, 7.803, 23.414], [4.314, 3.589, 18.01], [10.079, 3.049, 18.982], [9.515, 9.282, 22.032], [9.855, 5.345, 18.082], [6.018, 2.561, 23.423], [4.404, 0.198, 20.189], [5.951, 1.825, 19.813], [5.147, 6.392, 15.188], [2.438, 6.335, 19.684], [6.012, 6.561, 21.824], [5.208, 7.938, 12.977], [0.768, 5.144, 22.307], [2.516, 4.027, 22.025], [7.767, 8.949, 23.847], [0.766, 3.706, 23.841], [7.517, 0.022, 20.022], [9.516, 7.805, 23.415], [0.748, 0.476, 20.182], [3.01, 7.341, 17.861], [7.855, 2.579, 20.204], [0.27, 6.972, 13.761], [4.235, 5.583, 20.193], [8.172, 3.924, 18.579], [4.266, 10.396, 22.323], [5.048, 5.683, 17.636], [9.519, 6.557, 21.828], [0.792, 4.022, 17.608], [7.767, 10.397, 22.325], [6.018, 4.032, 22.028], [7.767, 1.264, 23.8], [2.517, 2.559, 23.423], [0.766, 10.396, 22.324], [9.52, 4.027, 22.023], [7.77, 5.143, 22.304], [0.77, 1.262, 23.8], [4.264, 8.948, 23.843], [9.405, 1.27, 19.575], [4.267, 1.262, 23.798], [5.001, 1.611, 17.939], [3.817, 3.961, 16.131], [1.854, 2.136, 17.853], [10.464, 2.763, 16.147], [6.017, 9.286, 22.035], [7.77, 3.706, 23.838], [6.017, 1.313, 21.841], [6.015, 7.804, 23.414], [8.024, 4.303, 16.373], [6.902, 5.994, 16.218], [5.996, 8.2, 19.362], [4.266, 5.143, 22.306], [2.515, 9.282, 22.032], [7.924, 5.386, 20.212], [9.517, 1.308, 21.842], [7.497, 6.24, 18.063], [7.764, 6.509, 23.778], [2.632, 10.036, 18.168], [2.663, 1.086, 19.654], [0.775, 5.405, 20.228], [7.932, 1.959, 17.856], [4.266, 3.704, 23.839], [7.96, 0.681, 16.31], [3.362, 5.86, 16.283], [6.048, 6.198, 19.511], [8.625, 7.595, 13.32], [1.889, 4.63, 13.021], [5.657, 0.169, 13.568], [0.925, 7.804, 19.26], [4.854, 10.073, 17.153], [1.358, 5.195, 15.85], [7.082, 9.693, 17.602], [7.871, 7.289, 15.278], [1.679, 8.589, 17.816], [0.763, 5.377, 14.164], [1.474, 9.008, 14.256], [0.412, 3.214, 11.45], [0.827, 1.108, 16.658], [9.016, 3.385, 15.181], [3.865, 2.74, 19.857], [2.53, 4.825, 18.247], [1.798, 0.459, 15.431], [7.922, 2.158, 14.845], [7.67, 9.833, 13.277], [6.103, 0.555, 15.632], [9.32, 1.38, 12.483], [9.723, 4.477, 14.056]]}, "structure_after_r2SCAN": {"cell_angstrom": [10.5, 10.5, 29.0], "elements": "O Si O Si O O Si Si O Si O Si O O O O Si O O O O Si Si O O O Si O O O O O Si O O O O Si O O O O Si O O Si Si Si O O O Si O O Si O O O O O O Si Si O O O O O Si Si Si Si O Hf O O Hf O O O Hf Hf O O O Hf O Hf O Hf O O Hf O O O O Hf O O O O O Hf Hf O O Hf Hf O O Hf Hf O Hf O O Hf O O O O O O O O Hf O Hf O Hf O O O O O O Hf O O O Hf Hf Hf Y O Y O Y O O O Ge Ge Y O Ge Ge O O O O O O O O", "tags": "0011100001111100010101111001100101010111011010111111001101100000000000111122222221121211112122221211111121212222222221211112222111221212111121111111111111111111111111", "positions_angstrom": [[10.264, 2.8, 5.431], [2.263, 7.018, 6.975], [3.755, 7.414, 10.877], [6.579, 2.646, 11.112], [3.402, 9.562, 12.561], [3.798, 2.827, 8.22], [10.419, 5.594, 7.47], [8.931, 3.667, 5.939], [3.517, 6.931, 5.972], [4.384, 8.656, 11.684], [4.2, 1.053, 9.991], [4.033, 2.661, 9.793], [1.317, 8.545, 16.217], [5.486, 9.526, 10.827], [2.628, 7.058, 8.555], [5.298, 7.05, 7.796], [6.586, 6.3, 8.388], [10.478, 0.603, 17.467], [7.691, 7.498, 8.453], [8.89, 6.447, 10.578], [1.378, 5.684, 6.792], [7.82, 9.237, 18.948], [4.757, 7.869, 14.313], [9.292, 2.232, 9.85], [0.63, 0.542, 10.686], [4.754, 1.205, 6.278], [3.985, 2.627, 6.616], [6.832, 1.267, 10.184], [2.87, 3.311, 10.663], [5.816, 10.239, 8.249], [1.142, 0.468, 6.061], [3.29, 7.184, 14.457], [9.658, 3.0, 8.501], [4.719, 9.293, 15.063], [2.437, 2.69, 6.067], [9.739, 0.086, 14.843], [10.167, 6.987, 8.247], [7.554, 5.493, 11.105], [5.375, 3.375, 10.291], [6.151, 2.059, 12.532], [7.506, 3.908, 5.153], [1.397, 8.365, 10.521], [5.618, 0.271, 9.775], [3.308, 9.922, 7.371], [9.203, 8.482, 19.22], [5.055, 7.336, 6.208], [0.515, 9.606, 9.94], [9.058, 7.493, 9.311], [6.459, 5.829, 9.931], [7.698, 3.858, 11.13], [9.492, 8.957, 9.867], [1.802, 4.243, 11.402], [1.452, 8.335, 6.467], [1.031, 9.946, 8.467], [2.341, 7.102, 10.139], [10.448, 9.38, 12.749], [5.306, 8.948, 5.985], [1.703, 5.684, 10.625], [7.42, 6.068, 12.572], [5.923, 6.235, 5.343], [10.247, 4.506, 8.653], [1.723, 9.815, 7.046], [6.281, 4.722, 5.914], [6.855, 5.044, 7.404], [4.933, 3.802, 5.986], [8.547, 2.899, 7.322], [9.44, 5.187, 6.249], [0.447, 2.175, 7.916], [0.943, 2.064, 6.346], [4.836, 10.209, 6.943], [10.26, 1.858, 11.102], [9.378, -0.019, 13.253], [6.651, 3.941, 18.786], [10.151, 6.776, 19.43], [1.325, 6.655, 23.572], [1.32, 9.097, 23.633], [10.074, 2.709, 23.21], [3.071, 6.704, 21.613], [4.82, 6.654, 23.57], [3.072, 1.457, 21.629], [3.071, 7.95, 23.202], [4.868, 3.712, 17.802], [10.582, 3.155, 18.798], [10.071, 9.429, 21.82], [10.332, 5.462, 17.904], [6.574, 2.709, 23.211], [4.948, 0.329, 19.967], [6.544, 1.939, 19.573], [5.584, 6.77, 15.186], [2.989, 6.47, 19.483], [6.568, 6.708, 21.612], [5.418, 8.074, 12.85], [1.324, 5.292, 22.095], [3.072, 4.175, 21.814], [8.323, 9.097, 23.635], [1.322, 3.854, 23.63], [8.045, 0.141, 19.847], [10.072, 7.953, 23.203], [1.293, 0.607, 19.973], [3.55, 7.506, 17.686], [8.405, 2.714, 20.083], [0.66, 7.07, 13.58], [4.771, 5.712, 20.0], [8.695, 4.031, 18.426], [4.822, 10.543, 22.111], [5.564, 5.763, 17.478], [10.075, 6.705, 21.616], [1.296, 4.165, 17.458], [8.323, 10.545, 22.113], [6.574, 4.179, 21.816], [8.323, 1.412, 23.588], [3.072, 2.707, 23.211], [1.322, 10.544, 22.112], [10.076, 4.175, 21.812], [8.325, 5.291, 22.092], [1.325, 1.41, 23.588], [4.82, 9.095, 23.631], [9.93, 1.388, 19.406], [4.823, 1.409, 23.587], [5.518, 1.726, 17.711], [4.354, 4.099, 15.917], [2.335, 2.271, 17.644], [10.902, 2.922, 15.998], [6.573, 9.433, 21.824], [8.326, 3.854, 23.626], [6.573, 1.461, 21.629], [6.571, 7.951, 23.202], [8.44, 4.406, 16.282], [7.382, 6.145, 16.033], [6.503, 8.327, 19.236], [4.822, 5.291, 22.094], [3.071, 9.43, 21.82], [8.466, 5.53, 19.992], [10.073, 1.456, 21.63], [7.991, 6.472, 17.845], [8.32, 6.656, 23.566], [3.136, 10.184, 17.952], [3.21, 1.224, 19.446], [1.325, 5.532, 20.006], [8.341, 2.024, 17.791], [4.821, 3.852, 23.627], [8.399, 0.766, 16.174], [3.835, 5.963, 16.137], [6.579, 6.329, 19.309], [8.979, 7.543, 13.043], [2.152, 4.61, 12.955], [5.968, 0.153, 13.421], [1.456, 7.937, 19.088], [5.323, 10.166, 16.991], [1.798, 5.311, 15.726], [7.548, 9.785, 17.454], [8.412, 7.364, 15.072], [2.19, 8.727, 17.636], [1.142, 5.507, 14.078], [1.726, 9.114, 14.105], [0.507, 3.262, 11.421], [1.283, 1.279, 16.488], [9.426, 3.513, 15.078], [4.365, 2.882, 19.618], [3.061, 4.966, 18.038], [2.102, 0.601, 15.185], [8.343, 2.268, 14.782], [7.934, 9.745, 13.05], [6.589, 0.517, 15.435], [9.461, 1.394, 12.429], [10.043, 4.692, 13.99]]}, "run_times": ["melt and quench of 2 cells with the learned potential PET-MAD, 64 runs (166 atoms): 2,985 to 5,822 s each on 4 vCPUs (AMD EPYC, Intel Xeon).", "r²SCAN relaxation, 128 runs (166 atoms): 103 to 894 s each on 16 vCPUs (AMD EPYC, Intel Xeon).", "HSE06 single point, 4 runs (166 atoms): 470 to 863 s each on 16 vCPUs (AMD EPYC, Intel Xeon)."]}